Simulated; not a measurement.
{"formula": "La6MoO12", "space_group": "R-3", "property": "point defect", "of": {"defect": "La vacancy"}, "method": {"name": "r²SCAN supercell at one k-point, searched from several starting structures in PBEsol, corrected for its size, and set against HSE06's band edges", "program": "VASP 6.6.1, with our DFT code for the band edges and the permittivity, and pydefect 0.10.1 for the correction", "known_error": "This sort of defect wasn't checked systematically, but donors' levels deeper than 0.1 eV were 0.4 eV from measured ones on average, and anion vacancies' 0.6 eV; formation energies were 0.5 eV off for Schottky and Frenkel pairs, nearly all in halides, and a like calculation of neutral oxygen vacancies was 0.8 eV off."}, "notes": ["Charges from +3 to −3 were calculated, in a supercell of 57 atoms whose images lie 9.9 Å apart. There, at one mean-value k-point, away from Γ, VASP relaxed 67 defect structures with PBEsol, and then, with r²SCAN, the best at each charge that the defect held. A relaxation stops, often at its first step in the second functional, once it is predicted to gain under 4 meV more in the first or 8 meV in the second, and that gain is counted. One that runs out of steps may have up to 50 meV left. The size correction (after Kumagai and Oba) uses a static permittivity of 22 to 36 by axis.", "At a charge of −1 or above, the vacancy's holes can bond the anions around it in many ways. So further starting structures brought those anions together, or moved one towards the empty site. The most promising new structures, if any, were also relaxed in r²SCAN, and count where it finds them clearly lower. A still lower one isn't ruled out.", "The remaining notes are on the crystal's structure and ground state.", "The gap in r²SCAN is typically 20 to 30% too narrow, by our tests."], "caution": "Some of these results are doubtful; see the notes after them.", "values": {"host_band_gap_eV": 3.72, "stable_charges": [3, 2, 0, -3], "further_charges_may_be_stable": true, "transition_levels": [{"charges": "+3/+2", "above_valence_band_eV": 0.74, "below_conduction_band_eV": 2.99}, {"charges": "+2/0", "above_valence_band_eV": 1.32, "below_conduction_band_eV": 2.4}, {"charges": "0/-3", "above_valence_band_eV": 1.52, "below_conduction_band_eV": 2.2}], "formation_energy_with_fermi_level_at_valence_band_top_eV": {"+3": 1.31, "+2": 2.05, "+1": 3.47, "0": 4.7, "-1": 6.25, "-3": 9.27}, "formation_energy_with_fermi_level_in_mid_gap_eV": 3.69, "growth_for_these_energies": {"favours_the_defect": "most", "chemical_potentials_from_elements_at_0_K_eV": {"La": -7.56}, "in_equilibrium_with": ["the phases into which the crystal would decompose, in its place", "O₂ gas at 1000 K and 1 bar", "solid La₂O₃ from the Materials Project"]}, "opposite_growth": {"chemical_potentials_from_elements_at_0_K_eV": {"La": -4.79}, "in_equilibrium_with": ["the phases into which the crystal would decompose, in its place", "solid La₂O₃ from the Materials Project", "solid La₂MoO₆ from the Materials Project", "solid La₄Mo₂O₁₁ from the Materials Project"], "adds_to_formation_energy_eV": 2.77}, "unpaired_electrons": {"+3": 0, "+2": 1, "0": 1, "-3": 0}, "capture_of_a_carrier": {"charge_before": 0, "captures": "electron", "zero_phonon_line_eV": 2.17, "relaxation_energy_eV": 1.25, "mean_phonon_energy_meV": 81, "huang_rhys_factor": 15.4, "classical_barrier_to_nonradiative_capture_eV": 0.17, "emission_peak_if_radiative_eV": 0.92, "emission_width_at_300_K_eV": 0.78}}, "structure": {"cell": {"a": 10.294, "c": 9.939}, "sites": [["La", "18f", 0.0482, 0.2566, 0.6486], ["Mo", "3a", 0, 0, 0], ["O", "18f", 0.0375, 0.2277, 0.4046], ["O", "18f", 0.0403, 0.1754, 0.8939]], "relaxed_in": "r²SCAN", "starting_structure": "a calculated one from the Alexandria database"}, "ground_state": {"method": "r²SCAN", "program": "our DFT code", "energy_above_hull_meV_per_atom": 8, "magnetic_order": "none"}, "notes_on_the_results": {"notes": ["Aligned by the mean electrostatic potential, HSE06's valence-band top lies 0.66 eV below r²SCAN's, and its conduction-band bottom 0.29 eV above r²SCAN's, whose gap is 2.78 eV with the supercell's settings. Unless it is said below, a deep level stays put while those edges move, so its depth changes by that edge's shift.", "The level (+2/0) takes more than one electron at once, but there the charge +1 lies 0.10 eV higher, so near that a negative U isn't shown. The level (0/−3) takes more than one electron at once (negative U), and there the charge −1 lies 0.03 eV higher and −2 lies 0.15 eV higher with its hole self-trapped (and its self-interaction taken out).", "At a charge of −3, its 7 nearest O (at first 2.33 to 2.76 Å away) move by 0.1 to 0.5 Å outwards. At a charge of 0, with one unpaired electron and 93% of the atoms' spin on two O, one O atom nearby moves 1.0 Å towards the site, and then has 1 O at 1.34 Å, while one other O atom moves 0.6 Å towards the site. At a charge of +2, with one unpaired electron and 94% of the atoms' spin on four O, one O atom nearby moves 1.0 Å, and then has 1 O at 1.41 Å, while 3 other O atoms move 0.6 to 0.8 Å towards the site, and 4 atoms have between them formed 2 O–O bonds of 1.42 Å. At a charge of +3, one O atom nearby moves 1.1 Å towards the site, and then has 1 O at 1.39 Å, while 3 other O atoms move 0.8 to 1.0 Å towards the site, and 4 atoms have between them formed 2 O–O bonds of 1.39 Å.", "These energies put the crystal 8 meV per atom above its competing phases of other formulas, which is within the functional's error, so it is taken as level with them, which narrows the chemical potentials' range or fixes them.", "At a charge of 0 the defect can capture an electron from the conduction-band bottom, which frees 2.17 eV. The atoms then move, by 3.5 amu^½ Å in mass-weighted distance, and give 1.25 eV to phonons, so the emission peaks at 0.92 eV. Of that relaxation, 0.32 eV is the correction for the cell's size, mostly for the ions' polarisation beyond it. The motion and its forces are only those within the cell. By the forces that set off that motion, the phonons' mean energy is 81 meV, and so the Huang–Rhys factor is 15. That makes the band 0.75 eV wide at half its height in the cold, and 0.78 eV at 300 K. The two states' parabolas cross 0.17 eV up, which is the classical barrier to capture without light. Any error in HSE06's gap passes into these energies. This capture is at the level (0/−1), 1.55 eV above the valence-band top and 2.17 eV below the conduction-band bottom. That isn't among the levels above, since the state at a charge of −1 misses being stable by 0.03 eV where it comes nearest. In that state, its 7 nearest O (at first 2.33 to 2.76 Å away) move by up to 0.4 Å outwards and 0.5 Å inwards, and two O have formed a bond of 1.50 Å. Stiff modes rule the phonons' mean energy, so the Huang–Rhys factor is a lower bound. The electron is taken from its band's edge, though by this method it first traps itself in this crystal, by 0.79 eV, which would lower the zero-phonon line by as much. In our tests in GaN, this method's emission peaks were 0.15 to 0.9 eV too low.", "With the Fermi level at the valence-band top, Mo on La's site and a distant vacancy of Mo together cost 2.4 eV less, so there this vacancy may turn into such a pair.", "With the Fermi level at the valence-band top, the formation energy is 7.90 eV at a charge of −2. By these runs that charge is never stable.", "O₂ is taken as no richer than at 1000 K and 1 bar, and all else is at 0 K. With the Fermi level less than 0.63 eV below the conduction-band bottom its energy is below zero, so it would form until it had pushed the Fermi level back.", "The size correction reaches 1.8 eV, so the energy at a charge of −3 is less sure. By this method, the last hole at a charge of +3 is bound hardly more deeply, if at all, than one that traps itself in the perfect crystal, which gains 0.69 eV with its self-interaction avoided. So it may belong or pass to the host, and that charge may not be stable. Only the nearest neighbours are listed, so longer bonds may be left out. In such a compound of Mo, HSE06's gap may be too wide as well as too narrow, and the levels' depths err with it. The edges' error also passes into the formation energies of charged states, and of those with a shallow or localised carrier."]}, "run_times": {"this_property": ["Our DFT code, r²SCAN single point (19 atoms, 54 k-points): 9 s on 4 vCPUs (Intel Xeon 6975P-C).", "Our DFT code, HSE06 single point with band energies (19 atoms, 54 k-points, bands at 2 k-points): 2.5 min on 16 vCPUs (AMD EPYC).", "Our DFT code, r²SCAN single point with band energies (19 atoms, 81 k-points, bands at 4 k-points): 19 s on 4 vCPUs (Intel Xeon Platinum 8488C).", "Our DFT code, r²SCAN DFPT Γ-point phonons, permittivity and Born charges with their ground state (19 atoms, 54 k-points, further k-points of its own for the field's response): 2.0 min on 4 vCPUs (Intel Xeon 6975P-C).", "pydefect, finite-size charge corrections, 83 runs: 1 to 6 s each on 4 vCPUs, summing to 3.6 min.", "Its runs, timed or not, include those on the perfect crystal, and any on an element, but not those behind its hull of competing phases."]}}